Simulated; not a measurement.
{"material": "amorphous Hf₇₆Ti₂₄ oxide", "nominal_atomic_percent": {"Hf": 25.33, "O": 66.67, "Ti": 8.0}, "how_its_cells_were_made": "The learned potential PET-MAD-S 1.6 cooled 6 melts of about 100 atoms (starting temperature 4100 to 4500 K) at 90 to 99 K/ps, with its pressure corrected to DFT's, to 45% of their starting temperature, and then to 300 K in a few ps. VASP, in r²SCAN+rVV10 without spin, then relaxed each glass's atoms and volume at 0 K. Springs kept the hot anions from pairing. So fast a quench leaves more disorder than a real glass has, and the composition may really crystallise or unmix.", "cell": "Number 2 of 6. One cell's values scatter about the glass's.", "atoms_in_the_cell": {"Hf": 25, "O": 66, "Ti": 8}, "structure": {"method": "A learned potential's quench, last relaxed in r²SCAN+rVV10 by our DFT code.", "cubic_cell_side_angstrom": 10.634, "positions_angstrom": {"Hf": [[9.68, 0.53, 8.91], [4.67, 6.23, 7.71], [0.3, 3.07, 4.15], [3.18, 4.22, 4.05], [1.68, 0.84, 5.9], [7.93, 3.99, 8.58], [7.52, 8.73, 2.51], [2.85, 3.38, 0.84], [2.55, 3.9, 7.26], [1.0, 5.91, 9.2], [8.17, 6.62, 5.87], [8.0, 7.87, 8.82], [7.03, 0.54, 0.17], [10.19, 2.96, 0.57], [4.79, 9.47, 8.02], [4.22, 9.55, 0.58], [4.43, 9.84, 4.78], [2.12, 0.62, 2.4], [2.26, 1.04, 9.21], [5.57, 6.1, 0.66], [5.33, 1.66, 3.12], [7.71, 10.0, 5.59], [5.88, 4.05, 5.46], [1.09, 5.88, 2.07], [8.13, 4.15, 3.05]], "O": [[0.02, 2.08, 6.09], [0.18, 10.39, 2.02], [7.12, 8.09, 4.55], [9.34, 2.45, 2.48], [2.97, 5.54, 8.69], [3.23, 2.96, 9.43], [9.2, 9.39, 4.04], [9.2, 2.55, 8.14], [0.93, 7.57, 8.04], [6.1, 1.79, 1.35], [10.0, 6.85, 5.15], [9.05, 7.73, 1.69], [9.06, 4.37, 10.21], [8.13, 9.81, 9.4], [8.2, 10.59, 1.92], [0.08, 9.7, 10.08], [5.85, 9.99, 6.41], [1.16, 4.46, 0.2], [9.24, 3.77, 4.82], [2.28, 9.43, 1.28], [6.54, 2.63, 9.34], [0.77, 4.51, 7.85], [6.22, 10.58, 4.03], [1.19, 4.85, 3.87], [4.24, 7.95, 4.43], [4.81, 3.98, 7.47], [4.58, 2.7, 4.92], [2.93, 1.2, 0.53], [8.83, 1.51, 10.52], [7.38, 3.4, 6.62], [3.36, 10.16, 6.58], [7.23, 7.04, 10.54], [1.12, 7.09, 0.42], [8.51, 1.08, 4.7], [6.06, 7.22, 2.39], [2.93, 5.11, 2.1], [2.64, 1.86, 7.4], [1.15, 2.59, 1.97], [4.99, 5.12, 3.78], [0.9, 0.03, 7.82], [2.05, 2.95, 5.24], [5.3, 10.58, 9.67], [8.6, 0.43, 7.07], [7.29, 5.08, 1.45], [5.89, 5.31, 9.24], [4.36, 7.6, 0.23], [5.96, 7.84, 8.32], [2.97, 9.72, 9.17], [9.58, 6.84, 9.71], [0.59, 1.02, 3.98], [1.11, 9.23, 5.7], [3.54, 2.58, 2.65], [4.69, 4.23, 0.47], [4.21, 10.49, 2.47], [5.92, 6.15, 6.08], [3.55, 7.88, 7.45], [6.75, 2.98, 3.79], [9.84, 5.03, 1.96], [2.91, 0.43, 4.32], [8.19, 5.87, 7.72], [8.32, 8.41, 6.84], [3.36, 5.19, 5.89], [7.43, 5.53, 4.31], [0.56, 1.83, 9.84], [0.93, 7.71, 2.99], [6.24, 9.47, 1.1]], "Ti": [[0.56, 8.86, 0.9], [8.88, 2.21, 6.25], [5.04, 3.59, 9.33], [0.08, 8.3, 4.47], [9.46, 0.57, 3.09], [8.75, 6.16, 0.62], [5.62, 6.81, 4.14], [1.9, 8.91, 7.51]]}}, "density": {"method": "The volume that VASP's r²SCAN+rVV10 gave after the learned potential's quench.", "known_error": "It was 4% from the measured density (root mean square) in 45 oxide glasses and dense films.", "g_per_cm3": 8.15}, "thermal_conductivity": {"method": "Calculated by the harmonic theory of Allen and Feldman, in r²SCAN+rVV10 without spin, by our plane-wave PAW DFT code. That relaxed the cell's atoms again at its volume, to 0.003 eV/Å, and found its force constants by perturbation theory, at 500 eV and Γ. They were interpolated to 4×4×4 wavevectors, with the long-ranged forces of the Born charges. A mode's diffusivity sums its couplings to the others by the heat flux, and we gave that sum's delta function a Gaussian's standard deviation of 1.2 meV, which is four spacings of the lower half of the modes. The modes have Bose–Einstein statistics, and the structure is frozen at every temperature. Anharmonicity, the long free paths of sound waves, any electrons' heat and a film's interfaces are left out.", "known_error": "It usually reads low, and it failed its check on films. For about 55 bulk oxide glasses at room temperature, it gave a median 0.8 of the measured value, and 0.65 to 1.1 for eight in ten. About a quarter of those were measured as diffusivities, which we multiplied by our own heat capacities. For 19 oxide and nitride films the median was 0.8 too, but that range was 0.5 to 1.6, and it predicted the changes between one laboratory's films no better than assuming none. In–Zn and In–Ga–Zn oxides read 0.45 to 0.75, and no oxide of Hf or Zr could be checked. Other temperatures are nearly unchecked, and the cold values can be much lower still, as Si₃N₄'s was at 100 K.", "at_300_k_w_per_m_k": 0.829, "along_x_y_and_z_at_300_k_w_per_m_k": [0.829, 0.789, 0.87], "by_temperature_w_per_m_k": {"100 K": 0.369, "150 K": 0.53, "200 K": 0.659, "250 K": 0.757, "300 K": 0.829, "400 K": 0.922, "500 K": 0.975, "600 K": 1.01}}, "dielectric_response": {"method": "Perturbation theory in r²SCAN+rVV10 by our DFT code, on a shifted 2×2×2 mesh, with the ions' part from the harmonic modes at Γ. One soft mode can dominate that part in a cell.", "known_error": "These weren't themselves checked against measurements. In 356 oxide cells both constants were a median 2% above those of a method in VASP, whose static constant erred by about 25% against measured oxides. That one was 1.6 to 1.8 times too high for five of nine films with much La or Zr, and only 0.4 to 0.6 of the four highest measured constants, those of Nb₂O₅, SrTa₂O₆, LaLuO₃ and a bismuth borate.", "electronic_dielectric_constant": 4.57, "static_dielectric_constant": 18.4, "mean_born_charges_e": {"Hf": 5.05, "O": -2.5, "Ti": 4.81}}, "run_times": ["r²SCAN+rVV10 relaxation, perturbation theory with a field and Allen–Feldman sums in our DFT code (99 atoms): 844 s on 16 vCPUs (AMD EPYC)."]}